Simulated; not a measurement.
{"series": "Oxygen vacancies in amorphous Ga₂O₃", "what_changes": "the site, named by the metals about the O that was taken out", "about": "These values are gathered from the members' own records, and the series may have further members that aren't given here. A pair of members is compared in the methods that have both. The methods disagree on it if two put it in opposite orders, each by more than any stated margin, and it's otherwise too close to tell if one is within that margin. Signs are counted likewise. A percentage is null where the mean size is within the margin. Agreement between methods doesn't show that they're right.", "quantities": [{"quantity": "the level (+2/0) from the conduction edge, in eV", "methods_and_checks": ["Plane-wave PAW DFT, in periodic amorphous cells of about 72 metal atoms that a learned potential quenched and r²SCAN relaxed. r²SCAN found the structures, and the hybrids are single points there. DD-PBE0 has 1/ε∞ of exact exchange, and HISS is a double range-separated hybrid. \"HSE06, relaxed\" is no single point, but has each structure converged again in HSE06. At each charge DFT relaxed starting structures about the site, and for a full shell that stayed there a learned potential proposed more. The lowest form at the site was taken, which needn't be the lowest in the cell. Where hops were searched, it then settled, step by step, into any lower minimum that it reaches with its electrons kept, either over less than 0.2 eV or, if that minimum is no hop away, by a way no higher than its lowest hop. Values are for the settled form unless they say otherwise. A vacancy lies at that O site of the perfect film which is left over when all O are matched to those by the least movement, so it can move while trapped electrons stay on some of the same metals. An ionised one often settles at another site, and its main level then includes that move. Annealing, which wasn't done, would let an ionised one find lower sites and the glass close up further about it, and so raise its levels. A formation energy has the Fermi level at the conduction edge, counts O from ½O₂ and H from ½H₂ at rest, and has Kumagai and Oba's correction for a charge's images. A level (q/q′) is the Fermi level at which those charges tie. Levels are counted from the same method's conduction edge in the perfect cell, with its atoms at rest, so a negative one is in the gap and a positive one in the band. A site that has no such form, as one that traps nothing, has no value. From each method's conduction edge, 29 levels lay on average 0.57 eV higher in r²SCAN than in the RPA with G₀W₀'s edge, and 0.40 higher in HSE06 (19 and 14% of G₀W₀'s gap). DD-PBE0's and HISS's differed from the RPA's by 2 and 5% of it (root mean squares), though their gaps are 17% wider. In a larger sample r²SCAN's offset from the RPA was about 60% greater in Ga₂O₃ than in In-rich films, and HSE06's 35% (from seven and eight levels), so both probably understate a fall in levels with Ga. Shallow forms may ionise in a larger cell, and are commonest in films with little Ga. We found no measured thermodynamic level or formation energy of this defect in an amorphous film, so those and their trends with composition are unchecked. In crystalline ZnO, each method makes the vacancy deep, with no stable +1 charge, as is observed. Its filled level's depth there was 32% (1.0 eV) less than its absorption peak's energy in HSE06, which misses our bar of 0.8 eV, and 9 to 11% less in DD-PBE0 and HISS. With no bar set, 53 neutral vacancies' filled levels in amorphous InGaZnO₄ were compared with the mean optical depths of states in two sorts of transistor, which were put down to vacancies only by comparison with DFT. On average HSE06's were 17 and 31% too shallow, DD-PBE0's 36 and 13% too deep, and HISS's within 15%. HSE06's gap of amorphous InGaZnO₄ is 21% under measured ones, and DD-PBE0's and HISS's are 8 to 9% over."], "members": [{"member": "cell 1, site 107 (Ga2)", "r²SCAN": -0.44, "HSE06": -0.7, "DD-PBE0": -1.24, "HISS": -1.11, "HSE06, relaxed": -0.72}, {"member": "cell 1, site 108 (Ga3)", "r²SCAN": 0.03, "HSE06": -0.12, "DD-PBE0": -0.57, "HISS": -0.33, "HSE06, relaxed": -0.15}, {"member": "cell 1, site 178 (Ga3)", "r²SCAN": 0.05, "HSE06": -0.19, "DD-PBE0": -0.67, "HISS": -0.47, "HSE06, relaxed": -0.21}, {"member": "cell 1, site 80 (Ga3)", "r²SCAN": 0.19, "HSE06": -0.07, "DD-PBE0": -0.62, "HISS": -0.5, "HSE06, relaxed": -0.08}, {"member": "cell 2, site 103 (Ga3)", "r²SCAN": 0.47, "HSE06": 0.24, "DD-PBE0": -0.27, "HISS": -0.04, "HSE06, relaxed": 0.22}, {"member": "cell 2, site 114 (Ga4)", "r²SCAN": -0.38, "HSE06": -0.65, "DD-PBE0": -1.19, "HISS": -1.01, "HSE06, relaxed": -0.67}, {"member": "cell 2, site 148 (Ga3)", "r²SCAN": -1.14, "HSE06": -1.42, "DD-PBE0": -1.94, "HISS": -1.81, "HSE06, relaxed": -1.45}, {"member": "cell 2, site 154 (Ga3)", "r²SCAN": -0.39, "HSE06": -0.67, "DD-PBE0": -1.2, "HISS": -1.09, "HSE06, relaxed": -0.69}, {"member": "cell 3, site 104 (Ga3)", "r²SCAN": -0.36, "HSE06": -0.57, "DD-PBE0": -1.08, "HISS": -0.86, "HSE06, relaxed": -0.6}, {"member": "cell 3, site 144 (Ga3)", "r²SCAN": 0.29, "HSE06": 0.03, "DD-PBE0": -0.54, "HISS": -0.47, "HSE06, relaxed": 0.0}, {"member": "cell 3, site 148 (Ga3)", "r²SCAN": -0.31, "HSE06": -0.55, "DD-PBE0": -1.05, "HISS": -0.85, "HSE06, relaxed": -0.58}, {"member": "cell 3, site 165 (Ga3)", "r²SCAN": -0.21, "HSE06": -0.43, "DD-PBE0": -0.93, "HISS": -0.74, "HSE06, relaxed": -0.47}, {"member": "cell 4, site 104 (Ga3)", "note": "Its defect led to a lower form of the cell.", "r²SCAN": -0.4, "HSE06": -0.57, "DD-PBE0": -1.02, "HISS": -0.76}, {"member": "cell 4, site 168 (Ga3)", "r²SCAN": -0.66, "HSE06": -0.9, "DD-PBE0": -1.4, "HISS": -1.25, "HSE06, relaxed": -0.92}, {"member": "cell 4, site 179 (Ga3)", "r²SCAN": -0.92, "HSE06": -1.2, "DD-PBE0": -1.76, "HISS": -1.69, "HSE06, relaxed": -1.22}, {"member": "cell 4, site 93 (Ga4)", "r²SCAN": -0.03, "HSE06": -0.26, "DD-PBE0": -0.76, "HISS": -0.56, "HSE06, relaxed": -0.28}, {"member": "cell 5, site 112 (Ga3)", "r²SCAN": -0.3, "HSE06": -0.54, "DD-PBE0": -1.06, "HISS": -0.89, "HSE06, relaxed": -0.57}, {"member": "cell 5, site 116 (Ga3)", "r²SCAN": 0.4, "HSE06": 0.15, "DD-PBE0": -0.36, "HISS": -0.19, "HSE06, relaxed": 0.12}, {"member": "cell 5, site 136 (Ga3)", "r²SCAN": 0.28, "HSE06": -0.03, "HISS": -0.49, "HSE06, relaxed": -0.05}, {"member": "cell 5, site 165 (Ga3)", "r²SCAN": -0.09, "HSE06": -0.34, "DD-PBE0": -0.86, "HISS": -0.69, "HSE06, relaxed": -0.37}, {"member": "cell 6, site 102 (Ga3)", "r²SCAN": 0.02, "HSE06": -0.23, "DD-PBE0": -0.75, "HISS": -0.56, "HSE06, relaxed": -0.25}, {"member": "cell 6, site 112 (Ga3)", "r²SCAN": 0.05, "HSE06": -0.19, "DD-PBE0": -0.7, "HSE06, relaxed": -0.23}, {"member": "cell 6, site 126 (Ga3)", "r²SCAN": -1.13, "HSE06": -1.35, "DD-PBE0": -1.85, "HISS": -1.65, "HSE06, relaxed": -1.4}, {"member": "cell 6, site 144 (Ga3)", "note": "Its defect led to a lower form of the cell.", "r²SCAN": -0.26, "HSE06": -0.51, "DD-PBE0": -1.04, "HISS": -0.87, "HSE06, relaxed": -0.53}, {"member": "cell 7, site 131 (Ga3)", "r²SCAN": -0.28, "HSE06": -0.58, "DD-PBE0": -1.13, "HISS": -1.01, "HSE06, relaxed": -0.6}, {"member": "cell 7, site 166 (Ga3)", "r²SCAN": -0.23, "HSE06": -0.48, "DD-PBE0": -0.98, "HISS": -0.82, "HSE06, relaxed": -0.5}, {"member": "cell 7, site 179 (Ga3)", "note": "Its defect led to a lower form of the cell.", "r²SCAN": -0.6, "HSE06": -0.88, "DD-PBE0": -1.41, "HISS": -1.27, "HSE06, relaxed": -0.89}, {"member": "cell 7, site 75 (Ga2)", "r²SCAN": -0.62, "HSE06": -0.85, "DD-PBE0": -1.34, "HISS": -1.15, "HSE06, relaxed": -0.87}, {"member": "cell 8, site 121 (Ga4)", "r²SCAN": 0.09, "HSE06": -0.17, "DD-PBE0": -0.69, "HISS": -0.5, "HSE06, relaxed": -0.2}, {"member": "cell 8, site 129 (Ga3)", "r²SCAN": -0.37, "HSE06": -0.6, "DD-PBE0": -1.09, "HISS": -0.84, "HSE06, relaxed": -0.62}, {"member": "cell 8, site 156 (Ga3)", "r²SCAN": -0.25, "HSE06": -0.54, "DD-PBE0": -1.11, "HISS": -1.01}, {"member": "cell 8, site 83 (Ga3)", "r²SCAN": -0.17, "HSE06": -0.49, "DD-PBE0": -1.04, "HISS": -0.97, "HSE06, relaxed": -0.51}]}, {"quantity": "the level (+2/0) from the conduction edge once each charge has made the most downhill of its lowest few hops, if any, in eV", "methods_and_checks": ["Plane-wave PAW DFT, in periodic amorphous cells of about 72 metal atoms that a learned potential quenched and r²SCAN relaxed. r²SCAN found the structures, and the hybrids are single points there. DD-PBE0 has 1/ε∞ of exact exchange, and HISS is a double range-separated hybrid. \"HSE06, relaxed\" is no single point, but has each structure converged again in HSE06. At each charge DFT relaxed starting structures about the site, and for a full shell that stayed there a learned potential proposed more. The lowest form at the site was taken, which needn't be the lowest in the cell. Where hops were searched, it then settled, step by step, into any lower minimum that it reaches with its electrons kept, either over less than 0.2 eV or, if that minimum is no hop away, by a way no higher than its lowest hop. Values are for the settled form unless they say otherwise. A vacancy lies at that O site of the perfect film which is left over when all O are matched to those by the least movement, so it can move while trapped electrons stay on some of the same metals. An ionised one often settles at another site, and its main level then includes that move. Annealing, which wasn't done, would let an ionised one find lower sites and the glass close up further about it, and so raise its levels. A formation energy has the Fermi level at the conduction edge, counts O from ½O₂ and H from ½H₂ at rest, and has Kumagai and Oba's correction for a charge's images. A level (q/q′) is the Fermi level at which those charges tie. Levels are counted from the same method's conduction edge in the perfect cell, with its atoms at rest, so a negative one is in the gap and a positive one in the band. A site that has no such form, as one that traps nothing, has no value. From each method's conduction edge, 29 levels lay on average 0.57 eV higher in r²SCAN than in the RPA with G₀W₀'s edge, and 0.40 higher in HSE06 (19 and 14% of G₀W₀'s gap). DD-PBE0's and HISS's differed from the RPA's by 2 and 5% of it (root mean squares), though their gaps are 17% wider. In a larger sample r²SCAN's offset from the RPA was about 60% greater in Ga₂O₃ than in In-rich films, and HSE06's 35% (from seven and eight levels), so both probably understate a fall in levels with Ga. Shallow forms may ionise in a larger cell, and are commonest in films with little Ga. We found no measured thermodynamic level or formation energy of this defect in an amorphous film, so those and their trends with composition are unchecked. In crystalline ZnO, each method makes the vacancy deep, with no stable +1 charge, as is observed. Its filled level's depth there was 32% (1.0 eV) less than its absorption peak's energy in HSE06, which misses our bar of 0.8 eV, and 9 to 11% less in DD-PBE0 and HISS. With no bar set, 53 neutral vacancies' filled levels in amorphous InGaZnO₄ were compared with the mean optical depths of states in two sorts of transistor, which were put down to vacancies only by comparison with DFT. On average HSE06's were 17 and 31% too shallow, DD-PBE0's 36 and 13% too deep, and HISS's within 15%. HSE06's gap of amorphous InGaZnO₄ is 21% under measured ones, and DD-PBE0's and HISS's are 8 to 9% over."], "members": [{"member": "cell 1, site 107 (Ga2)", "r²SCAN": -0.56, "HSE06": -0.87, "DD-PBE0": -1.41, "HISS": -1.32, "HSE06, relaxed": -0.89}, {"member": "cell 1, site 108 (Ga3)", "r²SCAN": 0.03, "HSE06": -0.12, "DD-PBE0": -0.57, "HISS": -0.33, "HSE06, relaxed": -0.15}, {"member": "cell 1, site 178 (Ga3)", "r²SCAN": 0.05, "HSE06": -0.19, "DD-PBE0": -0.67, "HISS": -0.47, "HSE06, relaxed": -0.21}, {"member": "cell 1, site 80 (Ga3)", "r²SCAN": 0.12, "HSE06": -0.12, "DD-PBE0": -0.66, "HISS": -0.48, "HSE06, relaxed": -0.13}, {"member": "cell 2, site 103 (Ga3)", "r²SCAN": 0.2, "HSE06": -0.04, "DD-PBE0": -0.55, "HISS": -0.32, "HSE06, relaxed": -0.06}, {"member": "cell 2, site 114 (Ga4)", "r²SCAN": -0.42, "HSE06": -0.71, "DD-PBE0": -1.28, "HISS": -1.17, "HSE06, relaxed": -0.74}, {"member": "cell 2, site 148 (Ga3)", "r²SCAN": 0.32, "HSE06": 0.04, "DD-PBE0": -0.47, "HISS": -0.28, "HSE06, relaxed": 0.01}, {"member": "cell 2, site 154 (Ga3)", "r²SCAN": -0.48, "HSE06": -0.71, "DD-PBE0": -1.23, "HISS": -1.02, "HSE06, relaxed": -0.73}, {"member": "cell 3, site 104 (Ga3)", "r²SCAN": 0.02, "HSE06": -0.17, "DD-PBE0": -0.65, "HISS": -0.42, "HSE06, relaxed": -0.19}, {"member": "cell 3, site 144 (Ga3)", "r²SCAN": 0.27, "HSE06": 0.12, "DD-PBE0": -0.31, "HISS": -0.02, "HSE06, relaxed": 0.09}, {"member": "cell 3, site 148 (Ga3)", "r²SCAN": 0.17, "HSE06": -0.01, "DD-PBE0": -0.48, "HISS": -0.22, "HSE06, relaxed": -0.05}, {"member": "cell 3, site 165 (Ga3)", "r²SCAN": -0.21, "HSE06": -0.43, "DD-PBE0": -0.93, "HISS": -0.75}, {"member": "cell 4, site 104 (Ga3)", "note": "Its defect led to a lower form of the cell.", "r²SCAN": -0.4, "HSE06": -0.57, "DD-PBE0": -1.02, "HISS": -0.76}, {"member": "cell 4, site 168 (Ga3)", "r²SCAN": 0.64, "HSE06": 0.42, "DD-PBE0": -0.09, "HISS": 0.12, "HSE06, relaxed": 0.4}, {"member": "cell 4, site 179 (Ga3)", "r²SCAN": 0.08, "HSE06": -0.13, "DD-PBE0": -0.66, "HISS": -0.5, "HSE06, relaxed": -0.16}, {"member": "cell 4, site 93 (Ga4)", "r²SCAN": -0.03, "HSE06": -0.26, "DD-PBE0": -0.76, "HISS": -0.56, "HSE06, relaxed": -0.28}, {"member": "cell 5, site 112 (Ga3)", "r²SCAN": -0.37, "DD-PBE0": -1.11, "HISS": -0.91, "HSE06, relaxed": -0.62}, {"member": "cell 5, site 116 (Ga3)", "r²SCAN": 0.36, "HSE06": 0.11, "DD-PBE0": -0.42, "HISS": -0.27, "HSE06, relaxed": 0.09}, {"member": "cell 5, site 136 (Ga3)", "r²SCAN": 0.03, "HSE06": -0.26, "DD-PBE0": -0.83, "HISS": -0.75, "HSE06, relaxed": -0.28}, {"member": "cell 5, site 165 (Ga3)", "r²SCAN": 0.09, "HSE06": -0.15, "DD-PBE0": -0.65, "HISS": -0.43, "HSE06, relaxed": -0.18}, {"member": "cell 6, site 102 (Ga3)", "r²SCAN": 0.02, "HSE06": -0.23, "DD-PBE0": -0.75, "HISS": -0.56, "HSE06, relaxed": -0.25}, {"member": "cell 6, site 112 (Ga3)", "r²SCAN": 0.05, "HSE06": -0.19, "DD-PBE0": -0.7, "HSE06, relaxed": -0.23}, {"member": "cell 6, site 126 (Ga3)", "r²SCAN": -0.45, "HSE06": -0.7, "DD-PBE0": -1.19, "HISS": -1.0, "HSE06, relaxed": -0.72}, {"member": "cell 6, site 144 (Ga3)", "note": "Its defect led to a lower form of the cell.", "r²SCAN": -0.26, "HSE06": -0.51, "DD-PBE0": -1.04, "HISS": -0.87, "HSE06, relaxed": -0.53}, {"member": "cell 7, site 131 (Ga3)", "r²SCAN": -0.28, "HSE06": -0.58, "DD-PBE0": -1.13, "HISS": -1.01, "HSE06, relaxed": -0.6}, {"member": "cell 7, site 166 (Ga3)", "r²SCAN": -0.4, "HSE06": -0.68, "DD-PBE0": -1.2, "HISS": -1.09, "HSE06, relaxed": -0.7}, {"member": "cell 7, site 179 (Ga3)", "note": "Its defect led to a lower form of the cell.", "r²SCAN": 0.09, "HSE06": -0.15, "DD-PBE0": -0.66, "HISS": -0.47, "HSE06, relaxed": -0.18}, {"member": "cell 7, site 75 (Ga2)", "r²SCAN": -0.48, "HSE06": -0.81, "DD-PBE0": -1.43, "HISS": -1.42, "HSE06, relaxed": -0.84}, {"member": "cell 8, site 121 (Ga4)", "r²SCAN": 0.13, "HSE06": -0.18, "DD-PBE0": -0.72, "HISS": -0.58, "HSE06, relaxed": -0.2}, {"member": "cell 8, site 129 (Ga3)", "r²SCAN": -0.36, "HSE06": -0.58, "DD-PBE0": -1.08, "HISS": -0.81, "HSE06, relaxed": -0.6}, {"member": "cell 8, site 156 (Ga3)", "r²SCAN": -0.13, "HSE06": -0.47, "DD-PBE0": -1.05, "HISS": -0.98, "HSE06, relaxed": -0.5}, {"member": "cell 8, site 83 (Ga3)", "r²SCAN": -0.28, "HSE06": -0.62, "DD-PBE0": -1.19, "HISS": -1.14, "HSE06, relaxed": -0.64}]}, {"quantity": "the level (+2/0) from the conduction edge with both charges at the chosen site, before any settling elsewhere, in eV", "methods_and_checks": ["Plane-wave PAW DFT, in periodic amorphous cells of about 72 metal atoms that a learned potential quenched and r²SCAN relaxed. r²SCAN found the structures, and the hybrids are single points there. DD-PBE0 has 1/ε∞ of exact exchange, and HISS is a double range-separated hybrid. \"HSE06, relaxed\" is no single point, but has each structure converged again in HSE06. At each charge DFT relaxed starting structures about the site, and for a full shell that stayed there a learned potential proposed more. The lowest form at the site was taken, which needn't be the lowest in the cell. Where hops were searched, it then settled, step by step, into any lower minimum that it reaches with its electrons kept, either over less than 0.2 eV or, if that minimum is no hop away, by a way no higher than its lowest hop. Values are for the settled form unless they say otherwise. A vacancy lies at that O site of the perfect film which is left over when all O are matched to those by the least movement, so it can move while trapped electrons stay on some of the same metals. An ionised one often settles at another site, and its main level then includes that move. Annealing, which wasn't done, would let an ionised one find lower sites and the glass close up further about it, and so raise its levels. A formation energy has the Fermi level at the conduction edge, counts O from ½O₂ and H from ½H₂ at rest, and has Kumagai and Oba's correction for a charge's images. A level (q/q′) is the Fermi level at which those charges tie. Levels are counted from the same method's conduction edge in the perfect cell, with its atoms at rest, so a negative one is in the gap and a positive one in the band. A site that has no such form, as one that traps nothing, has no value. From each method's conduction edge, 29 levels lay on average 0.57 eV higher in r²SCAN than in the RPA with G₀W₀'s edge, and 0.40 higher in HSE06 (19 and 14% of G₀W₀'s gap). DD-PBE0's and HISS's differed from the RPA's by 2 and 5% of it (root mean squares), though their gaps are 17% wider. In a larger sample r²SCAN's offset from the RPA was about 60% greater in Ga₂O₃ than in In-rich films, and HSE06's 35% (from seven and eight levels), so both probably understate a fall in levels with Ga. Shallow forms may ionise in a larger cell, and are commonest in films with little Ga. We found no measured thermodynamic level or formation energy of this defect in an amorphous film, so those and their trends with composition are unchecked. In crystalline ZnO, each method makes the vacancy deep, with no stable +1 charge, as is observed. Its filled level's depth there was 32% (1.0 eV) less than its absorption peak's energy in HSE06, which misses our bar of 0.8 eV, and 9 to 11% less in DD-PBE0 and HISS. With no bar set, 53 neutral vacancies' filled levels in amorphous InGaZnO₄ were compared with the mean optical depths of states in two sorts of transistor, which were put down to vacancies only by comparison with DFT. On average HSE06's were 17 and 31% too shallow, DD-PBE0's 36 and 13% too deep, and HISS's within 15%. HSE06's gap of amorphous InGaZnO₄ is 21% under measured ones, and DD-PBE0's and HISS's are 8 to 9% over."], "members": [{"member": "cell 1, site 107 (Ga2)", "r²SCAN": -0.44, "HSE06": -0.7, "DD-PBE0": -1.24, "HISS": -1.11, "HSE06, relaxed": -0.72}, {"member": "cell 1, site 108 (Ga3)", "r²SCAN": -1.25, "HSE06": -1.53, "DD-PBE0": -2.07, "HISS": -1.93, "HSE06, relaxed": -1.55}, {"member": "cell 1, site 178 (Ga3)", "r²SCAN": -0.35, "DD-PBE0": -1.08, "HISS": -0.89, "HSE06, relaxed": -0.61}, {"member": "cell 1, site 80 (Ga3)", "r²SCAN": -0.27, "HSE06": -0.56, "DD-PBE0": -1.14, "HISS": -1.05, "HSE06, relaxed": -0.58}, {"member": "cell 2, site 103 (Ga3)", "r²SCAN": -0.32, "HSE06": -0.56, "DD-PBE0": -1.08, "HISS": -0.89, "HSE06, relaxed": -0.58}, {"member": "cell 2, site 114 (Ga4)", "r²SCAN": -0.38, "HSE06": -0.65, "DD-PBE0": -1.19, "HISS": -1.01, "HSE06, relaxed": -0.67}, {"member": "cell 2, site 148 (Ga3)", "r²SCAN": -1.14, "HSE06": -1.42, "DD-PBE0": -1.94, "HISS": -1.81, "HSE06, relaxed": -1.45}, {"member": "cell 2, site 154 (Ga3)", "r²SCAN": -0.39, "HSE06": -0.67, "DD-PBE0": -1.2, "HISS": -1.09, "HSE06, relaxed": -0.69}, {"member": "cell 3, site 104 (Ga3)", "r²SCAN": -0.36, "HSE06": -0.57, "DD-PBE0": -1.08, "HISS": -0.86, "HSE06, relaxed": -0.6}, {"member": "cell 3, site 144 (Ga3)", "r²SCAN": -0.35, "HSE06": -0.61, "DD-PBE0": -1.15, "HISS": -1.06}, {"member": "cell 3, site 148 (Ga3)", "r²SCAN": -0.33, "HSE06": -0.57, "DD-PBE0": -1.08, "HISS": -0.89, "HSE06, relaxed": -0.61}, {"member": "cell 3, site 165 (Ga3)", "r²SCAN": -0.21, "HSE06": -0.43, "DD-PBE0": -0.93, "HISS": -0.74, "HSE06, relaxed": -0.47}, {"member": "cell 4, site 104 (Ga3)", "note": "Its defect led to a lower form of the cell.", "r²SCAN": -1.3, "HSE06": -1.56, "DD-PBE0": -2.08, "HISS": -1.94, "HSE06, relaxed": -1.57}, {"member": "cell 4, site 168 (Ga3)", "r²SCAN": -0.66, "HSE06": -0.9, "DD-PBE0": -1.4, "HISS": -1.25, "HSE06, relaxed": -0.92}, {"member": "cell 4, site 179 (Ga3)", "r²SCAN": -0.92, "HSE06": -1.2, "DD-PBE0": -1.76, "HISS": -1.69, "HSE06, relaxed": -1.22}, {"member": "cell 4, site 93 (Ga4)", "r²SCAN": -0.41, "HSE06": -0.61, "DD-PBE0": -1.07, "HISS": -0.81, "HSE06, relaxed": -0.63}, {"member": "cell 5, site 112 (Ga3)", "r²SCAN": -0.44, "HSE06": -0.66, "DD-PBE0": -1.17, "HISS": -0.99, "HSE06, relaxed": -0.7}, {"member": "cell 5, site 116 (Ga3)", "r²SCAN": -0.62, "HSE06": -0.84, "DD-PBE0": -1.34, "HISS": -1.19, "HSE06, relaxed": -0.88}, {"member": "cell 5, site 136 (Ga3)", "r²SCAN": -0.4, "HSE06": -0.68, "DD-PBE0": -1.23, "HISS": -1.14, "HSE06, relaxed": -0.71}, {"member": "cell 5, site 165 (Ga3)", "r²SCAN": -0.09, "HSE06": -0.34, "DD-PBE0": -0.86, "HISS": -0.69, "HSE06, relaxed": -0.37}, {"member": "cell 6, site 102 (Ga3)", "r²SCAN": 0.02, "HSE06": -0.23, "DD-PBE0": -0.75, "HISS": -0.56, "HSE06, relaxed": -0.25}, {"member": "cell 6, site 112 (Ga3)", "r²SCAN": -0.76, "HSE06": -1.01, "DD-PBE0": -1.54, "HISS": -1.39, "HSE06, relaxed": -1.08}, {"member": "cell 6, site 126 (Ga3)", "r²SCAN": -1.13, "HSE06": -1.35, "DD-PBE0": -1.85, "HISS": -1.65, "HSE06, relaxed": -1.4}, {"member": "cell 6, site 144 (Ga3)", "note": "Its defect led to a lower form of the cell.", "r²SCAN": -0.61, "HSE06": -0.88, "DD-PBE0": -1.42, "HISS": -1.26, "HSE06, relaxed": -0.92}, {"member": "cell 7, site 131 (Ga3)", "r²SCAN": -0.28, "HSE06": -0.58, "DD-PBE0": -1.13, "HISS": -1.01, "HSE06, relaxed": -0.6}, {"member": "cell 7, site 166 (Ga3)", "r²SCAN": -0.43, "HSE06": -0.64, "DD-PBE0": -1.15, "HISS": -0.95, "HSE06, relaxed": -0.66}, {"member": "cell 7, site 179 (Ga3)", "note": "Its defect led to a lower form of the cell.", "r²SCAN": -0.75, "HSE06": -0.99, "DD-PBE0": -1.5, "HISS": -1.38}, {"member": "cell 7, site 75 (Ga2)", "r²SCAN": -0.62, "HSE06": -0.85, "DD-PBE0": -1.34, "HISS": -1.15, "HSE06, relaxed": -0.87}, {"member": "cell 8, site 121 (Ga4)", "r²SCAN": 0.09, "HSE06": -0.17, "DD-PBE0": -0.69, "HISS": -0.5, "HSE06, relaxed": -0.2}, {"member": "cell 8, site 129 (Ga3)", "r²SCAN": -0.37, "HSE06": -0.6, "DD-PBE0": -1.09, "HISS": -0.84, "HSE06, relaxed": -0.62}, {"member": "cell 8, site 156 (Ga3)", "r²SCAN": -0.34, "HSE06": -0.62, "DD-PBE0": -1.16, "HISS": -1.04, "HSE06, relaxed": -0.64}, {"member": "cell 8, site 83 (Ga3)", "r²SCAN": -0.17, "HSE06": -0.49, "DD-PBE0": -1.04, "HISS": -0.97, "HSE06, relaxed": -0.51}]}, {"quantity": "the formation energy at charge +2, in eV", "methods_and_checks": ["Plane-wave PAW DFT, in periodic amorphous cells of about 72 metal atoms that a learned potential quenched and r²SCAN relaxed. r²SCAN found the structures, and the hybrids are single points there. DD-PBE0 has 1/ε∞ of exact exchange, and HISS is a double range-separated hybrid. \"HSE06, relaxed\" is no single point, but has each structure converged again in HSE06. At each charge DFT relaxed starting structures about the site, and for a full shell that stayed there a learned potential proposed more. The lowest form at the site was taken, which needn't be the lowest in the cell. Where hops were searched, it then settled, step by step, into any lower minimum that it reaches with its electrons kept, either over less than 0.2 eV or, if that minimum is no hop away, by a way no higher than its lowest hop. Values are for the settled form unless they say otherwise. A vacancy lies at that O site of the perfect film which is left over when all O are matched to those by the least movement, so it can move while trapped electrons stay on some of the same metals. An ionised one often settles at another site, and its main level then includes that move. Annealing, which wasn't done, would let an ionised one find lower sites and the glass close up further about it, and so raise its levels. A formation energy has the Fermi level at the conduction edge, counts O from ½O₂ and H from ½H₂ at rest, and has Kumagai and Oba's correction for a charge's images. A level (q/q′) is the Fermi level at which those charges tie. Levels are counted from the same method's conduction edge in the perfect cell, with its atoms at rest, so a negative one is in the gap and a positive one in the band. A site that has no such form, as one that traps nothing, has no value. From each method's conduction edge, 29 levels lay on average 0.57 eV higher in r²SCAN than in the RPA with G₀W₀'s edge, and 0.40 higher in HSE06 (19 and 14% of G₀W₀'s gap). DD-PBE0's and HISS's differed from the RPA's by 2 and 5% of it (root mean squares), though their gaps are 17% wider. In a larger sample r²SCAN's offset from the RPA was about 60% greater in Ga₂O₃ than in In-rich films, and HSE06's 35% (from seven and eight levels), so both probably understate a fall in levels with Ga. Shallow forms may ionise in a larger cell, and are commonest in films with little Ga. We found no measured thermodynamic level or formation energy of this defect in an amorphous film, so those and their trends with composition are unchecked. In crystalline ZnO, each method makes the vacancy deep, with no stable +1 charge, as is observed. Its filled level's depth there was 32% (1.0 eV) less than its absorption peak's energy in HSE06, which misses our bar of 0.8 eV, and 9 to 11% less in DD-PBE0 and HISS. With no bar set, 53 neutral vacancies' filled levels in amorphous InGaZnO₄ were compared with the mean optical depths of states in two sorts of transistor, which were put down to vacancies only by comparison with DFT. On average HSE06's were 17 and 31% too shallow, DD-PBE0's 36 and 13% too deep, and HISS's within 15%. HSE06's gap of amorphous InGaZnO₄ is 21% under measured ones, and DD-PBE0's and HISS's are 8 to 9% over."], "members": [{"member": "cell 1, site 107 (Ga2)", "r²SCAN": 4.46, "HSE06": 4.82, "DD-PBE0": 5.98, "HISS": 6.0, "HSE06, relaxed": 4.86}, {"member": "cell 1, site 108 (Ga3)", "r²SCAN": 3.65, "HSE06": 3.84, "DD-PBE0": 4.88, "HISS": 4.74, "HSE06, relaxed": 3.89}, {"member": "cell 1, site 178 (Ga3)", "r²SCAN": 4.34, "HSE06": 4.59, "DD-PBE0": 5.66, "HISS": 5.5, "HSE06, relaxed": 4.64}, {"member": "cell 1, site 80 (Ga3)", "r²SCAN": 4.13, "HSE06": 4.43, "DD-PBE0": 5.63, "HISS": 5.58, "HSE06, relaxed": 4.45}, {"member": "cell 2, site 103 (Ga3)", "note": "Its own metals are Ga4.", "r²SCAN": 3.48, "HSE06": 3.81, "DD-PBE0": 4.96, "HISS": 4.84, "HSE06, relaxed": 3.85}, {"member": "cell 2, site 114 (Ga4)", "r²SCAN": 5.06, "HSE06": 5.41, "DD-PBE0": 6.61, "HISS": 6.61, "HSE06, relaxed": 5.46}, {"member": "cell 2, site 148 (Ga3)", "r²SCAN": 6.82, "HSE06": 7.11, "DD-PBE0": 8.22, "HISS": 8.17, "HSE06, relaxed": 7.15}, {"member": "cell 2, site 154 (Ga3)", "r²SCAN": 4.61, "HSE06": 4.98, "DD-PBE0": 6.15, "HISS": 6.18, "HSE06, relaxed": 5.04}, {"member": "cell 3, site 104 (Ga3)", "r²SCAN": 4.94, "HSE06": 5.23, "DD-PBE0": 6.4, "HISS": 6.32, "HSE06, relaxed": 5.28}, {"member": "cell 3, site 144 (Ga3)", "r²SCAN": 3.83, "HSE06": 4.17, "DD-PBE0": 5.36, "HISS": 5.36, "HSE06, relaxed": 4.22}, {"member": "cell 3, site 148 (Ga3)", "r²SCAN": 4.88, "HSE06": 5.18, "DD-PBE0": 6.3, "HISS": 6.17, "HSE06, relaxed": 5.23}, {"member": "cell 3, site 165 (Ga3)", "r²SCAN": 4.45, "HSE06": 4.64, "DD-PBE0": 5.7, "HISS": 5.51, "HSE06, relaxed": 4.71}, {"member": "cell 4, site 104 (Ga3)", "note": "Its defect led to a lower form of the cell.", "r²SCAN": 5.03, "HSE06": 5.3, "DD-PBE0": 6.39, "HISS": 6.25}, {"member": "cell 4, site 168 (Ga3)", "r²SCAN": 5.54, "HSE06": 5.82, "DD-PBE0": 6.91, "HISS": 6.82, "HSE06, relaxed": 5.85}, {"member": "cell 4, site 179 (Ga3)", "r²SCAN": 5.34, "HSE06": 5.69, "DD-PBE0": 6.86, "HISS": 6.89, "HSE06, relaxed": 5.73}, {"member": "cell 4, site 93 (Ga4)", "note": "Its own metals are Ga3.", "r²SCAN": 3.88, "HSE06": 4.17, "DD-PBE0": 5.31, "HISS": 5.18, "HSE06, relaxed": 4.21}, {"member": "cell 5, site 112 (Ga3)", "note": "Its own metals are Ga4.", "r²SCAN": 4.49, "HSE06": 4.76, "DD-PBE0": 5.89, "HISS": 5.79, "HSE06, relaxed": 4.83}, {"member": "cell 5, site 116 (Ga3)", "r²SCAN": 3.54, "HSE06": 3.82, "DD-PBE0": 4.95, "HISS": 4.88, "HSE06, relaxed": 3.87}, {"member": "cell 5, site 136 (Ga3)", "r²SCAN": 3.8, "HSE06": 4.2, "DD-PBE0": 5.41, "HISS": 5.49, "HSE06, relaxed": 4.24}, {"member": "cell 5, site 165 (Ga3)", "r²SCAN": 4.75, "HSE06": 5.03, "DD-PBE0": 6.18, "HISS": 6.13, "HSE06, relaxed": 5.1}, {"member": "cell 6, site 102 (Ga3)", "r²SCAN": 4.25, "HSE06": 4.51, "DD-PBE0": 5.66, "HISS": 5.57, "HSE06, relaxed": 4.58}, {"member": "cell 6, site 112 (Ga3)", "r²SCAN": 4.3, "HSE06": 4.56, "DD-PBE0": 5.67, "HISS": 5.49, "HSE06, relaxed": 4.67}, {"member": "cell 6, site 126 (Ga3)", "r²SCAN": 5.92, "HSE06": 6.21, "DD-PBE0": 7.34, "HISS": 7.25, "HSE06, relaxed": 6.35}, {"member": "cell 6, site 144 (Ga3)", "note": "Its defect led to a lower form of the cell.", "r²SCAN": 4.17, "HSE06": 4.5, "DD-PBE0": 5.7, "HISS": 5.68, "HSE06, relaxed": 4.55}, {"member": "cell 7, site 131 (Ga3)", "r²SCAN": 4.16, "HSE06": 4.55, "DD-PBE0": 5.77, "HISS": 5.86, "HSE06, relaxed": 4.59}, {"member": "cell 7, site 166 (Ga3)", "r²SCAN": 4.66, "HSE06": 5.06, "DD-PBE0": 6.24, "HISS": 6.32, "HSE06, relaxed": 5.09}, {"member": "cell 7, site 179 (Ga3)", "note": "Its defect led to a lower form of the cell.", "r²SCAN": 4.62, "HSE06": 4.97, "DD-PBE0": 6.13, "HISS": 6.08, "HSE06, relaxed": 5.0}, {"member": "cell 7, site 75 (Ga2)", "r²SCAN": 4.67, "HSE06": 5.01, "DD-PBE0": 6.1, "HISS": 5.97, "HSE06, relaxed": 5.04}, {"member": "cell 8, site 121 (Ga4)", "r²SCAN": 4.41, "HSE06": 4.72, "DD-PBE0": 5.86, "HISS": 5.74, "HSE06, relaxed": 4.76}, {"member": "cell 8, site 129 (Ga3)", "r²SCAN": 5.31, "HSE06": 5.6, "DD-PBE0": 6.7, "HISS": 6.53, "HSE06, relaxed": 5.65}, {"member": "cell 8, site 156 (Ga3)", "r²SCAN": 4.85, "HSE06": 5.22, "DD-PBE0": 6.41, "HISS": 6.4, "HSE06, relaxed": 5.31}, {"member": "cell 8, site 83 (Ga3)", "r²SCAN": 4.37, "HSE06": 4.87, "DD-PBE0": 6.14, "HISS": 6.31, "HSE06, relaxed": 4.91}], "agreement": {"margin": 0.05, "all methods": {"on_each_member's_sign": {"agree": 32, "disagree": 0}, "on_each_pair's_order": {"agree": 420, "disagree": 37, "too_close_to_tell": 39}}, "HSE06 against r²SCAN": {"on_each_member's_sign": {"agree": 32, "disagree": 0}, "on_each_pair's_order": {"agree": 455, "disagree": 2, "too_close_to_tell": 39}, "mean_difference": 0.315, "mean_absolute_difference_as_percent_of_the_mean_size": 6.9, "mean_absolute_difference_in_changes_between_members_as_percent_of_their_mean_size": 8.9}, "DD-PBE0 against r²SCAN": {"on_each_member's_sign": {"agree": 32, "disagree": 0}, "on_each_pair's_order": {"agree": 439, "disagree": 11, "too_close_to_tell": 46}, "mean_difference": 1.46, "mean_absolute_difference_as_percent_of_the_mean_size": 31.9, "mean_absolute_difference_in_changes_between_members_as_percent_of_their_mean_size": 15.7}, "HISS against r²SCAN": {"on_each_member's_sign": {"agree": 32, "disagree": 0}, "on_each_pair's_order": {"agree": 422, "disagree": 36, "too_close_to_tell": 38}, "mean_difference": 1.4, "mean_absolute_difference_as_percent_of_the_mean_size": 30.6, "mean_absolute_difference_in_changes_between_members_as_percent_of_their_mean_size": 28.1}, "HSE06, relaxed against r²SCAN": {"on_each_member's_sign": {"agree": 31, "disagree": 0}, "on_each_pair's_order": {"agree": 429, "disagree": 2, "too_close_to_tell": 34}, "mean_difference": 0.369, "mean_absolute_difference_as_percent_of_the_mean_size": 8.1, "mean_absolute_difference_in_changes_between_members_as_percent_of_their_mean_size": 8.7}}}, {"quantity": "the formation energy at charge 0, in eV", "methods_and_checks": ["Plane-wave PAW DFT, in periodic amorphous cells of about 72 metal atoms that a learned potential quenched and r²SCAN relaxed. r²SCAN found the structures, and the hybrids are single points there. DD-PBE0 has 1/ε∞ of exact exchange, and HISS is a double range-separated hybrid. \"HSE06, relaxed\" is no single point, but has each structure converged again in HSE06. At each charge DFT relaxed starting structures about the site, and for a full shell that stayed there a learned potential proposed more. The lowest form at the site was taken, which needn't be the lowest in the cell. Where hops were searched, it then settled, step by step, into any lower minimum that it reaches with its electrons kept, either over less than 0.2 eV or, if that minimum is no hop away, by a way no higher than its lowest hop. Values are for the settled form unless they say otherwise. A vacancy lies at that O site of the perfect film which is left over when all O are matched to those by the least movement, so it can move while trapped electrons stay on some of the same metals. An ionised one often settles at another site, and its main level then includes that move. Annealing, which wasn't done, would let an ionised one find lower sites and the glass close up further about it, and so raise its levels. A formation energy has the Fermi level at the conduction edge, counts O from ½O₂ and H from ½H₂ at rest, and has Kumagai and Oba's correction for a charge's images. A level (q/q′) is the Fermi level at which those charges tie. Levels are counted from the same method's conduction edge in the perfect cell, with its atoms at rest, so a negative one is in the gap and a positive one in the band. A site that has no such form, as one that traps nothing, has no value. From each method's conduction edge, 29 levels lay on average 0.57 eV higher in r²SCAN than in the RPA with G₀W₀'s edge, and 0.40 higher in HSE06 (19 and 14% of G₀W₀'s gap). DD-PBE0's and HISS's differed from the RPA's by 2 and 5% of it (root mean squares), though their gaps are 17% wider. In a larger sample r²SCAN's offset from the RPA was about 60% greater in Ga₂O₃ than in In-rich films, and HSE06's 35% (from seven and eight levels), so both probably understate a fall in levels with Ga. Shallow forms may ionise in a larger cell, and are commonest in films with little Ga. We found no measured thermodynamic level or formation energy of this defect in an amorphous film, so those and their trends with composition are unchecked. In crystalline ZnO, each method makes the vacancy deep, with no stable +1 charge, as is observed. Its filled level's depth there was 32% (1.0 eV) less than its absorption peak's energy in HSE06, which misses our bar of 0.8 eV, and 9 to 11% less in DD-PBE0 and HISS. With no bar set, 53 neutral vacancies' filled levels in amorphous InGaZnO₄ were compared with the mean optical depths of states in two sorts of transistor, which were put down to vacancies only by comparison with DFT. On average HSE06's were 17 and 31% too shallow, DD-PBE0's 36 and 13% too deep, and HISS's within 15%. HSE06's gap of amorphous InGaZnO₄ is 21% under measured ones, and DD-PBE0's and HISS's are 8 to 9% over."], "members": [{"member": "cell 1, site 107 (Ga2)", "r²SCAN": 3.58, "HSE06": 3.41, "DD-PBE0": 3.5, "HISS": 3.78, "HSE06, relaxed": 3.41}, {"member": "cell 1, site 108 (Ga3)", "r²SCAN": 3.72, "HSE06": 3.59, "DD-PBE0": 3.74, "HISS": 4.07, "HSE06, relaxed": 3.58}, {"member": "cell 1, site 178 (Ga3)", "r²SCAN": 4.44, "HSE06": 4.21, "DD-PBE0": 4.32, "HISS": 4.57, "HSE06, relaxed": 4.21}, {"member": "cell 1, site 80 (Ga3)", "r²SCAN": 4.51, "HSE06": 4.29, "DD-PBE0": 4.38, "HISS": 4.58, "HSE06, relaxed": 4.29}, {"member": "cell 2, site 103 (Ga3)", "r²SCAN": 4.42, "HSE06": 4.29, "DD-PBE0": 4.43, "HISS": 4.76, "HSE06, relaxed": 4.28}, {"member": "cell 2, site 114 (Ga4)", "r²SCAN": 4.29, "HSE06": 4.11, "DD-PBE0": 4.24, "HISS": 4.59, "HSE06, relaxed": 4.11}, {"member": "cell 2, site 148 (Ga3)", "r²SCAN": 4.55, "HSE06": 4.26, "DD-PBE0": 4.34, "HISS": 4.54, "HSE06, relaxed": 4.26}, {"member": "cell 2, site 154 (Ga3)", "r²SCAN": 3.83, "HSE06": 3.64, "DD-PBE0": 3.74, "HISS": 4.0, "HSE06, relaxed": 3.65}, {"member": "cell 3, site 104 (Ga3)", "r²SCAN": 4.23, "HSE06": 4.09, "DD-PBE0": 4.24, "HISS": 4.61, "HSE06, relaxed": 4.09}, {"member": "cell 3, site 144 (Ga3)", "r²SCAN": 4.42, "HSE06": 4.23, "DD-PBE0": 4.29, "HISS": 4.42, "HSE06, relaxed": 4.23}, {"member": "cell 3, site 148 (Ga3)", "r²SCAN": 4.25, "HSE06": 4.08, "DD-PBE0": 4.2, "HISS": 4.48, "HSE06, relaxed": 4.08}, {"member": "cell 3, site 165 (Ga3)", "r²SCAN": 4.02, "HSE06": 3.79, "DD-PBE0": 3.85, "HISS": 4.02, "HSE06, relaxed": 3.77}, {"member": "cell 4, site 104 (Ga3)", "note": "Its defect led to a lower form of the cell.", "r²SCAN": 4.24, "HSE06": 4.17, "DD-PBE0": 4.34, "HISS": 4.73, "HSE06, relaxed": 4.17}, {"member": "cell 4, site 168 (Ga3)", "r²SCAN": 4.21, "HSE06": 4.01, "DD-PBE0": 4.1, "HISS": 4.32, "HSE06, relaxed": 4.01}, {"member": "cell 4, site 179 (Ga3)", "r²SCAN": 3.5, "HSE06": 3.3, "DD-PBE0": 3.34, "HISS": 3.5, "HSE06, relaxed": 3.29}, {"member": "cell 4, site 93 (Ga4)", "r²SCAN": 3.83, "HSE06": 3.66, "DD-PBE0": 3.78, "HISS": 4.06, "HSE06, relaxed": 3.66}, {"member": "cell 5, site 112 (Ga3)", "r²SCAN": 3.89, "HSE06": 3.69, "DD-PBE0": 3.77, "HISS": 4.01, "HSE06, relaxed": 3.69}, {"member": "cell 5, site 116 (Ga3)", "r²SCAN": 4.35, "HSE06": 4.12, "DD-PBE0": 4.22, "HISS": 4.5, "HSE06, relaxed": 4.12}, {"member": "cell 5, site 136 (Ga3)", "r²SCAN": 4.37, "HSE06": 4.15, "DD-PBE0": 4.24, "HISS": 4.51, "HSE06, relaxed": 4.14}, {"member": "cell 5, site 165 (Ga3)", "r²SCAN": 4.56, "HSE06": 4.35, "DD-PBE0": 4.47, "HISS": 4.74, "HSE06, relaxed": 4.35}, {"member": "cell 6, site 102 (Ga3)", "r²SCAN": 4.28, "HSE06": 4.06, "DD-PBE0": 4.16, "HISS": 4.44, "HSE06, relaxed": 4.08}, {"member": "cell 6, site 112 (Ga3)", "r²SCAN": 4.4, "HSE06": 4.18, "DD-PBE0": 4.26, "HISS": 4.45, "HSE06, relaxed": 4.21}, {"member": "cell 6, site 126 (Ga3)", "r²SCAN": 3.66, "HSE06": 3.52, "DD-PBE0": 3.65, "HISS": 3.96, "HSE06, relaxed": 3.54}, {"member": "cell 6, site 144 (Ga3)", "note": "Its defect led to a lower form of the cell.", "r²SCAN": 3.65, "HSE06": 3.48, "DD-PBE0": 3.61, "HISS": 3.93, "HSE06, relaxed": 3.48}, {"member": "cell 7, site 131 (Ga3)", "r²SCAN": 3.6, "HSE06": 3.39, "DD-PBE0": 3.52, "HISS": 3.85, "HSE06, relaxed": 3.38}, {"member": "cell 7, site 166 (Ga3)", "r²SCAN": 4.2, "HSE06": 4.1, "DD-PBE0": 4.27, "HISS": 4.68, "HSE06, relaxed": 4.09}, {"member": "cell 7, site 179 (Ga3)", "note": "Its own metals are Ga4. Its defect led to a lower form of the cell.", "r²SCAN": 3.41, "HSE06": 3.21, "DD-PBE0": 3.32, "HISS": 3.53, "HSE06, relaxed": 3.21}, {"member": "cell 7, site 75 (Ga2)", "r²SCAN": 3.43, "HSE06": 3.3, "DD-PBE0": 3.41, "HISS": 3.68, "HSE06, relaxed": 3.3}, {"member": "cell 8, site 121 (Ga4)", "r²SCAN": 4.59, "HSE06": 4.37, "DD-PBE0": 4.48, "HISS": 4.75, "HSE06, relaxed": 4.36}, {"member": "cell 8, site 129 (Ga3)", "r²SCAN": 4.56, "HSE06": 4.41, "DD-PBE0": 4.53, "HISS": 4.85, "HSE06, relaxed": 4.4}, {"member": "cell 8, site 156 (Ga3)", "r²SCAN": 4.36, "HSE06": 4.14, "DD-PBE0": 4.19, "HISS": 4.38, "HSE06, relaxed": 4.13}, {"member": "cell 8, site 83 (Ga3)", "r²SCAN": 4.02, "HSE06": 3.89, "DD-PBE0": 4.05, "HISS": 4.36, "HSE06, relaxed": 3.89}], "agreement": {"margin": 0.05, "all methods": {"on_each_member's_sign": {"agree": 32, "disagree": 0}, "on_each_pair's_order": {"agree": 375, "disagree": 40, "too_close_to_tell": 81}}, "HSE06 against r²SCAN": {"on_each_member's_sign": {"agree": 32, "disagree": 0}, "on_each_pair's_order": {"agree": 425, "disagree": 0, "too_close_to_tell": 71}, "mean_difference": -0.184, "mean_absolute_difference_as_percent_of_the_mean_size": 4.5, "mean_absolute_difference_in_changes_between_members_as_percent_of_their_mean_size": 12.0}, "DD-PBE0 against r²SCAN": {"on_each_member's_sign": {"agree": 32, "disagree": 0}, "on_each_pair's_order": {"agree": 406, "disagree": 8, "too_close_to_tell": 82}, "mean_difference": -0.0747, "mean_absolute_difference_as_percent_of_the_mean_size": 2.2, "mean_absolute_difference_in_changes_between_members_as_percent_of_their_mean_size": 19.6}, "HISS against r²SCAN": {"on_each_member's_sign": {"agree": 32, "disagree": 0}, "on_each_pair's_order": {"agree": 380, "disagree": 38, "too_close_to_tell": 78}, "mean_difference": 0.196, "mean_absolute_difference_as_percent_of_the_mean_size": 4.8, "mean_absolute_difference_in_changes_between_members_as_percent_of_their_mean_size": 36.5}, "HSE06, relaxed against r²SCAN": {"on_each_member's_sign": {"agree": 32, "disagree": 0}, "on_each_pair's_order": {"agree": 421, "disagree": 0, "too_close_to_tell": 75}, "mean_difference": -0.185, "mean_absolute_difference_as_percent_of_the_mean_size": 4.5, "mean_absolute_difference_in_changes_between_members_as_percent_of_their_mean_size": 12.3}}}, {"quantity": "the barrier of the lowest hop found at charge +2 (the vacancy moves), in eV", "methods_and_checks": ["Plane-wave PAW DFT, in periodic amorphous cells of about 72 metal atoms that a learned potential quenched and r²SCAN relaxed. r²SCAN found the structures, and the hybrids are single points there. DD-PBE0 has 1/ε∞ of exact exchange, and HISS is a double range-separated hybrid. \"HSE06, relaxed\" is no single point, but has each structure converged again in HSE06. At each charge DFT relaxed starting structures about the site, and for a full shell that stayed there a learned potential proposed more. The lowest form at the site was taken, which needn't be the lowest in the cell. Where hops were searched, it then settled, step by step, into any lower minimum that it reaches with its electrons kept, either over less than 0.2 eV or, if that minimum is no hop away, by a way no higher than its lowest hop. Values are for the settled form unless they say otherwise. A vacancy lies at that O site of the perfect film which is left over when all O are matched to those by the least movement, so it can move while trapped electrons stay on some of the same metals. An ionised one often settles at another site, and its main level then includes that move. Annealing, which wasn't done, would let an ionised one find lower sites and the glass close up further about it, and so raise its levels. A hop moves an O or H by over 1.5 Å to another site, or changes what an H is bonded to. It keeps any trapped electrons at every minimum and saddle on its way, and in r²SCAN has a barrier back of at least 0.15 eV. Its barrier is r²SCAN's highest saddle over the start, with no zero-point energy or correction for images. Where it has several, those within 0.1 eV of that one were tested too, and some lower ones, as where its prefactor is large. Its rate adds the waiting time over any of them that lengthens the wait by a quarter or more in some method. An untested one may still be the slowest. A rate is along that one way, and counts no time in any minimum but the start. A hop's end may fall further. A single hop may be undone, so these aren't the activation energies of diffusion. A hop is a site's lowest of its sort in r²SCAN, even where the defect would sooner ionise. A site has no value where none of that sort was converged, and may have none where its search suggests a lower one, so those that have one needn't be typical. Nor has it one in a method in which the hop is shallow, with a filled level at its start or a counted saddle over the conduction edge or within 0.3 eV of it. Against the RPA at the same structures, 36 barriers of defects with H were on average 12% lower in r²SCAN, and 7 to 8% in HSE06 and DD-PBE0, while HISS's scattered by 12%. For 24 of bare vacancies, the root mean square difference was 5% in HSE06 and DD-PBE0, 10% in r²SCAN and 14% in HISS. Converged again in cells eight times as large, in r²SCAN at the lower cutoff, 61 barriers moved by 0.10 eV (root mean square; 12% of their mean), and most where the defect rearranges the film widely. Nine more had saddles whose filled level lay over r²SCAN's conduction edge or within 0.3 eV of it, and at least four of those ionised. Even with their electrons kept at the defect, the nine fell by 25% on average (17% in HSE06 at those structures), and two by over 75%. We found no measured barrier or rate that is known to be this defect's, so these values are unchecked. Models of films' anneals and transistors' drift that were built on like calculations have missed their tests against measurements."], "members": [{"member": "cell 1, site 107 (Ga2)", "r²SCAN": 0.74, "HSE06": 0.72, "DD-PBE0": 0.71, "HISS": 0.7, "HSE06, relaxed": 0.71}, {"member": "cell 1, site 108 (Ga3)", "r²SCAN": 1.38, "HSE06": 1.48, "DD-PBE0": 1.59, "HISS": 1.65, "HSE06, relaxed": 1.48}, {"member": "cell 1, site 178 (Ga3)", "r²SCAN": 0.4, "HSE06": 0.45, "DD-PBE0": 0.46, "HISS": 0.48, "HSE06, relaxed": 0.45}, {"member": "cell 1, site 80 (Ga3)", "r²SCAN": 0.51, "HSE06": 0.53, "DD-PBE0": 0.5, "HISS": 0.5, "HSE06, relaxed": 0.54}, {"member": "cell 2, site 103 (Ga3)", "note": "Its own metals are Ga4.", "r²SCAN": 0.46, "HSE06": 0.48, "DD-PBE0": 0.49, "HISS": 0.5, "HSE06, relaxed": 0.48}, {"member": "cell 2, site 114 (Ga4)", "r²SCAN": 0.48, "HSE06": 0.48, "DD-PBE0": 0.45, "HISS": 0.4, "HSE06, relaxed": 0.48}, {"member": "cell 2, site 148 (Ga3)", "r²SCAN": 0.31, "HSE06": 0.45, "DD-PBE0": 0.55, "HISS": 0.68, "HSE06, relaxed": 0.45}, {"member": "cell 2, site 154 (Ga3)", "r²SCAN": 0.58, "HSE06": 0.56, "DD-PBE0": 0.56, "HISS": 0.48, "HSE06, relaxed": 0.55}, {"member": "cell 3, site 104 (Ga3)", "r²SCAN": 0.25, "HSE06": 0.23, "DD-PBE0": 0.22, "HISS": 0.2, "HSE06, relaxed": 0.23}, {"member": "cell 3, site 144 (Ga3)", "r²SCAN": 0.85, "HSE06": 0.77, "DD-PBE0": 0.69, "HSE06, relaxed": 0.79}, {"member": "cell 3, site 148 (Ga3)", "r²SCAN": 0.58, "HSE06": 0.55, "DD-PBE0": 0.53, "HISS": 0.49, "HSE06, relaxed": 0.55}, {"member": "cell 3, site 165 (Ga3)", "r²SCAN": 0.47, "HSE06": 0.43, "DD-PBE0": 0.39, "HISS": 0.33, "HSE06, relaxed": 0.42}, {"member": "cell 4, site 104 (Ga3)", "note": "Its defect led to a lower form of the cell.", "r²SCAN": 1.55, "HSE06": 1.66, "DD-PBE0": 1.73, "HISS": 1.81}, {"member": "cell 4, site 168 (Ga3)", "r²SCAN": 0.64, "HSE06": 0.67, "DD-PBE0": 0.74, "HISS": 0.81, "HSE06, relaxed": 0.68}, {"member": "cell 4, site 179 (Ga3)", "r²SCAN": 0.32, "HSE06": 0.3, "DD-PBE0": 0.29, "HISS": 0.21, "HSE06, relaxed": 0.3}, {"member": "cell 4, site 93 (Ga4)", "note": "Its own metals are Ga3.", "HSE06": 0.49, "DD-PBE0": 0.42, "HISS": 0.28, "HSE06, relaxed": 0.5}, {"member": "cell 5, site 112 (Ga3)", "note": "Its own metals are Ga4.", "r²SCAN": 0.41, "HSE06": 0.41, "DD-PBE0": 0.42, "HISS": 0.42, "HSE06, relaxed": 0.38}, {"member": "cell 5, site 116 (Ga3)", "DD-PBE0": 0.56, "HISS": 0.56}, {"member": "cell 5, site 136 (Ga3)", "r²SCAN": 1.03, "HSE06": 1.01, "DD-PBE0": 1.02, "HISS": 1.05, "HSE06, relaxed": 1.05}, {"member": "cell 5, site 165 (Ga3)", "r²SCAN": 0.26, "HSE06": 0.29, "DD-PBE0": 0.32, "HISS": 0.37, "HSE06, relaxed": 0.29}, {"member": "cell 6, site 102 (Ga3)", "r²SCAN": 0.83, "HSE06": 0.85, "DD-PBE0": 0.85, "HISS": 0.84, "HSE06, relaxed": 0.87}, {"member": "cell 6, site 112 (Ga3)", "r²SCAN": 0.57}, {"member": "cell 6, site 126 (Ga3)", "r²SCAN": 0.31, "HSE06": 0.33, "DD-PBE0": 0.34, "HISS": 0.34, "HSE06, relaxed": 0.3}, {"member": "cell 6, site 144 (Ga3)", "note": "Its defect led to a lower form of the cell.", "r²SCAN": 0.53, "HSE06": 0.54, "HISS": 0.5, "HSE06, relaxed": 0.54}, {"member": "cell 7, site 131 (Ga3)", "r²SCAN": 0.53, "HSE06": 0.55, "DD-PBE0": 0.55, "HISS": 0.57, "HSE06, relaxed": 0.55}, {"member": "cell 7, site 166 (Ga3)", "r²SCAN": 0.62, "HSE06": 0.65, "DD-PBE0": 0.69, "HISS": 0.68, "HSE06, relaxed": 0.65}, {"member": "cell 7, site 179 (Ga3)", "note": "Its defect led to a lower form of the cell.", "HSE06": 0.57, "DD-PBE0": 0.55, "HISS": 0.55, "HSE06, relaxed": 0.57}, {"member": "cell 7, site 75 (Ga2)", "r²SCAN": 0.47, "HSE06": 0.46, "DD-PBE0": 0.5, "HISS": 0.62, "HSE06, relaxed": 0.46}, {"member": "cell 8, site 121 (Ga4)", "r²SCAN": 0.33, "HSE06": 0.42, "DD-PBE0": 0.45, "HISS": 0.55, "HSE06, relaxed": 0.42}, {"member": "cell 8, site 129 (Ga3)", "r²SCAN": 0.28, "HSE06": 0.27, "DD-PBE0": 0.26, "HISS": 0.18, "HSE06, relaxed": 0.27}, {"member": "cell 8, site 156 (Ga3)", "r²SCAN": 0.5, "HSE06": 0.51, "DD-PBE0": 0.51, "HISS": 0.54, "HSE06, relaxed": 0.51}, {"member": "cell 8, site 83 (Ga3)", "r²SCAN": 0.91, "HSE06": 0.85, "DD-PBE0": 0.78, "HISS": 0.68, "HSE06, relaxed": 0.85}]}, {"quantity": "the barrier of the lowest hop found at charge 0 (the vacancy moves), in eV", "methods_and_checks": ["Plane-wave PAW DFT, in periodic amorphous cells of about 72 metal atoms that a learned potential quenched and r²SCAN relaxed. r²SCAN found the structures, and the hybrids are single points there. DD-PBE0 has 1/ε∞ of exact exchange, and HISS is a double range-separated hybrid. \"HSE06, relaxed\" is no single point, but has each structure converged again in HSE06. At each charge DFT relaxed starting structures about the site, and for a full shell that stayed there a learned potential proposed more. The lowest form at the site was taken, which needn't be the lowest in the cell. Where hops were searched, it then settled, step by step, into any lower minimum that it reaches with its electrons kept, either over less than 0.2 eV or, if that minimum is no hop away, by a way no higher than its lowest hop. Values are for the settled form unless they say otherwise. A vacancy lies at that O site of the perfect film which is left over when all O are matched to those by the least movement, so it can move while trapped electrons stay on some of the same metals. An ionised one often settles at another site, and its main level then includes that move. Annealing, which wasn't done, would let an ionised one find lower sites and the glass close up further about it, and so raise its levels. A hop moves an O or H by over 1.5 Å to another site, or changes what an H is bonded to. It keeps any trapped electrons at every minimum and saddle on its way, and in r²SCAN has a barrier back of at least 0.15 eV. Its barrier is r²SCAN's highest saddle over the start, with no zero-point energy or correction for images. Where it has several, those within 0.1 eV of that one were tested too, and some lower ones, as where its prefactor is large. Its rate adds the waiting time over any of them that lengthens the wait by a quarter or more in some method. An untested one may still be the slowest. A rate is along that one way, and counts no time in any minimum but the start. A hop's end may fall further. A single hop may be undone, so these aren't the activation energies of diffusion. A hop is a site's lowest of its sort in r²SCAN, even where the defect would sooner ionise. A site has no value where none of that sort was converged, and may have none where its search suggests a lower one, so those that have one needn't be typical. Nor has it one in a method in which the hop is shallow, with a filled level at its start or a counted saddle over the conduction edge or within 0.3 eV of it. Against the RPA at the same structures, 36 barriers of defects with H were on average 12% lower in r²SCAN, and 7 to 8% in HSE06 and DD-PBE0, while HISS's scattered by 12%. For 24 of bare vacancies, the root mean square difference was 5% in HSE06 and DD-PBE0, 10% in r²SCAN and 14% in HISS. Converged again in cells eight times as large, in r²SCAN at the lower cutoff, 61 barriers moved by 0.10 eV (root mean square; 12% of their mean), and most where the defect rearranges the film widely. Nine more had saddles whose filled level lay over r²SCAN's conduction edge or within 0.3 eV of it, and at least four of those ionised. Even with their electrons kept at the defect, the nine fell by 25% on average (17% in HSE06 at those structures), and two by over 75%. We found no measured barrier or rate that is known to be this defect's, so these values are unchecked. Models of films' anneals and transistors' drift that were built on like calculations have missed their tests against measurements."], "members": [{"member": "cell 1, site 107 (Ga2)", "note": "In r²SCAN it would probably ionise first.", "r²SCAN": 1.54, "HSE06": 1.45, "DD-PBE0": 1.43, "HISS": 1.4, "HSE06, relaxed": 1.46}, {"member": "cell 1, site 108 (Ga3)", "r²SCAN": 2.18, "HSE06": 2.35, "DD-PBE0": 2.46, "HISS": 2.67, "HSE06, relaxed": 2.33}, {"member": "cell 1, site 178 (Ga3)", "note": "In r²SCAN it would probably ionise first.", "HSE06": 1.9, "DD-PBE0": 2.08, "HISS": 2.35, "HSE06, relaxed": 1.86}, {"member": "cell 1, site 80 (Ga3)", "note": "In r²SCAN it would probably ionise first.", "r²SCAN": 1.13, "HSE06": 1.38, "DD-PBE0": 1.51, "HISS": 1.73, "HSE06, relaxed": 1.35}, {"member": "cell 2, site 103 (Ga3)", "note": "In r²SCAN it would probably ionise first.", "DD-PBE0": 2.24, "HISS": 2.57}, {"member": "cell 2, site 114 (Ga4)", "note": "In r²SCAN it would probably ionise first.", "DD-PBE0": 1.76, "HISS": 2.03, "HSE06, relaxed": 1.49}, {"member": "cell 2, site 148 (Ga3)", "note": "In r²SCAN it would probably ionise first.", "r²SCAN": 1.66, "HSE06": 1.79, "DD-PBE0": 1.87, "HISS": 2.02}, {"member": "cell 2, site 154 (Ga3)", "note": "In r²SCAN it would probably ionise first.", "r²SCAN": 1.97, "HSE06": 2.2, "DD-PBE0": 2.35, "HISS": 2.6, "HSE06, relaxed": 2.2}, {"member": "cell 3, site 104 (Ga3)", "r²SCAN": 1.13, "HSE06": 1.14, "DD-PBE0": 1.17, "HISS": 1.22, "HSE06, relaxed": 1.13}, {"member": "cell 3, site 144 (Ga3)", "note": "In r²SCAN it would probably ionise first.", "DD-PBE0": 2.06, "HISS": 2.49, "HSE06, relaxed": 1.75}, {"member": "cell 3, site 165 (Ga3)", "note": "In r²SCAN it would probably ionise first.", "HSE06": 2.37, "DD-PBE0": 2.57, "HISS": 2.83, "HSE06, relaxed": 2.38}, {"member": "cell 4, site 168 (Ga3)", "note": "In r²SCAN it would probably ionise first.", "HSE06": 2.61, "DD-PBE0": 2.77, "HISS": 2.98, "HSE06, relaxed": 2.58}, {"member": "cell 4, site 179 (Ga3)", "HSE06": 2.54, "DD-PBE0": 2.84, "HISS": 3.3, "HSE06, relaxed": 2.53}, {"member": "cell 4, site 93 (Ga4)", "note": "In r²SCAN it would probably ionise first.", "DD-PBE0": 1.8, "HISS": 2.05, "HSE06, relaxed": 1.58}, {"member": "cell 5, site 112 (Ga3)", "note": "In r²SCAN it would probably ionise first.", "HSE06": 2.45, "DD-PBE0": 2.66, "HISS": 2.92, "HSE06, relaxed": 2.46}, {"member": "cell 5, site 116 (Ga3)", "r²SCAN": 0.29, "HSE06": 0.26, "DD-PBE0": 0.24, "HISS": 0.21, "HSE06, relaxed": 0.26}, {"member": "cell 5, site 136 (Ga3)", "note": "In r²SCAN it would probably ionise first.", "HSE06": 1.82, "DD-PBE0": 1.97, "HISS": 2.15, "HSE06, relaxed": 1.84}, {"member": "cell 6, site 112 (Ga3)", "r²SCAN": 1.38, "HSE06": 1.51, "DD-PBE0": 1.61, "HISS": 1.89, "HSE06, relaxed": 1.51}, {"member": "cell 6, site 126 (Ga3)", "HSE06": 2.5, "DD-PBE0": 2.75, "HISS": 3.07, "HSE06, relaxed": 2.48}, {"member": "cell 6, site 144 (Ga3)", "note": "Its defect led to a lower form of the cell.", "DD-PBE0": 2.16}, {"member": "cell 7, site 131 (Ga3)", "note": "In r²SCAN it would probably ionise first.", "DD-PBE0": 2.4}, {"member": "cell 7, site 179 (Ga3)", "note": "Its own metals are Ga4. Its defect led to a lower form of the cell. In r²SCAN it would probably ionise first.", "r²SCAN": 1.39, "HSE06": 1.45, "DD-PBE0": 1.47, "HISS": 1.57, "HSE06, relaxed": 1.45}, {"member": "cell 7, site 75 (Ga2)", "note": "In r²SCAN it would probably ionise first.", "r²SCAN": 2.8, "HSE06": 3.03, "DD-PBE0": 3.15, "HISS": 3.36, "HSE06, relaxed": 2.99}, {"member": "cell 8, site 129 (Ga3)", "note": "In r²SCAN it would probably ionise first.", "HSE06": 1.59, "DD-PBE0": 1.72, "HISS": 1.85, "HSE06, relaxed": 1.6}, {"member": "cell 8, site 156 (Ga3)", "note": "In r²SCAN it would probably ionise first.", "DD-PBE0": 2.63}, {"member": "cell 8, site 83 (Ga3)", "note": "In r²SCAN it would probably ionise first.", "r²SCAN": 2.33, "HSE06": 2.55, "DD-PBE0": 2.68, "HISS": 2.88, "HSE06, relaxed": 2.56}], "agreement": {"margin": 0.05, "all methods": {"on_each_member's_sign": {"agree": 23, "disagree": 0}, "on_each_pair's_order": {"agree": 223, "disagree": 10, "too_close_to_tell": 20}}, "HISS against DD-PBE0": {"on_each_member's_sign": {"agree": 23, "disagree": 0}, "on_each_pair's_order": {"agree": 241, "disagree": 0, "too_close_to_tell": 12}, "mean_difference": 0.217, "mean_absolute_difference_as_percent_of_the_mean_size": 10.8, "mean_absolute_difference_in_changes_between_members_as_percent_of_their_mean_size": 17.9}, "HSE06, relaxed against DD-PBE0": {"on_each_member's_sign": {"agree": 21, "disagree": 0}, "on_each_pair's_order": {"agree": 188, "disagree": 3, "too_close_to_tell": 19}, "mean_difference": -0.155, "mean_absolute_difference_as_percent_of_the_mean_size": 7.8, "mean_absolute_difference_in_changes_between_members_as_percent_of_their_mean_size": 14.3}, "HSE06 against DD-PBE0": {"on_each_member's_sign": {"agree": 19, "disagree": 0}, "on_each_pair's_order": {"agree": 159, "disagree": 2, "too_close_to_tell": 10}, "mean_difference": -0.127, "mean_absolute_difference_as_percent_of_the_mean_size": 6.3, "mean_absolute_difference_in_changes_between_members_as_percent_of_their_mean_size": 11.7}, "r²SCAN against DD-PBE0": {"on_each_member's_sign": {"agree": 11, "disagree": 0}, "on_each_pair's_order": {"agree": 49, "disagree": 2, "too_close_to_tell": 4}, "mean_difference": -0.195, "mean_absolute_difference_as_percent_of_the_mean_size": 12.3, "mean_absolute_difference_in_changes_between_members_as_percent_of_their_mean_size": 22.1}}}]}